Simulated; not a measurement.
{"formula": "C13H15ClN2O4", "space_group": "P-1", "property": "band gap", "method": {"name": "HSE06, without phonons or spin–orbit coupling, but for the values that name the coupling", "program": "dft", "known_error": ""}, "notes": ["Coordinates of k are in the reciprocal axes of the conventional cell."], "values": {"band_gap_eV": 2.54, "gap_type": "indirect", "valence_top_at": "zone-boundary point k = (0.5, −0.5, 0)", "conduction_bottom_at": "zone-boundary point k = (0, 0, 0.5)", "least_direct_gap_eV": 2.6, "least_direct_gap_at": "zone-boundary point k = (0, 0, 0.5)", "band_gap_with_spin_orbit_eV": 2.54}, "structure": {"cell": {"a": 8.307, "b": 8.844, "c": 9.46, "alpha": 107.67, "beta": 99.94, "gamma": 96.14}, "sites": [["C", "2i", -0.001, 0.0127, 0.2535], ["C", "2i", 0.0142, 0.8178, 0.6751], ["C", "2i", 0.048, 0.2596, 0.9466], ["C", "2i", 0.0919, 0.0899, 0.8989], ["C", "2i", 0.1301, 0.5898, 0.6821], ["C", "2i", 0.2609, 0.5425, 0.7836], ["C", "2i", 0.3013, 0.9227, 0.5184], ["C", "2i", 0.3237, 0.7707, 0.4335], ["C", "2i", 0.3988, 1.0003, 0.6657], ["C", "2i", 0.445, 0.6967, 0.4922], ["C", "2i", 0.458, 0.2264, 0.3624], ["C", "2i", 0.481, 0.2352, 0.8812], ["C", "2i", 0.4817, 0.076, 0.2751], ["H", "2i", 0.0088, 0.5167, 0.6612], ["H", "2i", 0.047, 0.3144, 0.8583], ["H", "2i", 0.0744, 0.7485, 0.0262], ["H", "2i", 0.1613, 0.5799, 0.573], ["H", "2i", 0.1856, 0.1241, 0.5139], ["H", "2i", 0.23, 0.5536, 0.8936], ["H", "2i", 0.2468, 0.7139, 0.3207], ["H", "2i", 0.2699, 0.4169, 0.728], ["H", "2i", 0.3816, 0.6164, 0.8023], ["H", "2i", 0.3612, 0.2812, 0.3153], ["H", "2i", 0.3914, 0.752, 0.1342], ["H", "2i", 0.4041, 0.0194, 0.1626], ["H", "2i", 0.4448, 0.3529, 0.9191], ["H", "2i", 0.4647, 0.5803, 0.4237], ["H", "2i", 0.4696, 0.1747, 0.9648], ["O", "2i", 0.0665, 0.2608, 0.4533], ["O", "2i", 0.1181, 0.7569, 0.7572], ["O", "2i", 0.1899, 0.0473, 0.9843], ["O", "2i", 0.3694, 0.1485, 0.7396], ["N", "2i", 0.0981, 0.9377, 0.3233], ["N", "2i", 0.1885, 1.0053, 0.4584], ["Cl", "2i", 0.1898, 0.3924, 0.1131]], "relaxed_in": "r²SCAN+rVV10", "starting_structure": "a measured one from the Crystallography Open Database"}, "ground_state": {"method": "r²SCAN+rVV10", "program": "dft", "energy_above_hull_meV_per_atom": 285, "band_gap_eV": 1.84, "magnetic_order": "none"}, "notes_on_the_results": {"notes": ["Spin–orbit coupling doesn't change the gap in r²SCAN on this structure, and so is taken not to change HSE06's.", "The remaining notes are on the crystal's structure and ground state.", "Its volume ends 9% smaller than in the measured structure from which it began. The calculation leaves out thermal and zero-point expansion."]}, "run_times": {"this_property": ["HSE06 single point with band energies (70 atoms, 18 k-points, bands at 6 k-points): 60 s on 32 vCPUs (Intel Xeon).", "r²SCAN single point, 2 runs (70 atoms): 14 s (18 k-points) and 30 s (80 k-points) on 16 vCPUs (Intel Xeon).", "r²SCAN single point with band energies, 3 runs (70 atoms, 18 k-points): from 21 s (bands at 29 k-points) to 45 s (bands at 77 k-points) on 16 vCPUs (Intel Xeon), summing to 88 s.", "r²SCAN+SOC single point with band energies (70 atoms, 18 k-points, with a search for the band edges over many further k-points): 48 s on 16 vCPUs (Intel Xeon).", "Together these used 80 vCPU-minutes.", "Of these, the runs added for a study of the band edges with spin–orbit coupling (methods run: r²SCAN, r²SCAN+SOC) used 48 vCPU-minutes.", "A calculation may also rest on runs that weren't added for it."]}}